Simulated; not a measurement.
{"formula": "SrIr", "space_group": "R-3m", "property": "magnetic ground state among collinear orders", "method": {"name": "r²SCAN+rVV10", "program": "dft", "known_error": "On metals with no moment on V to Ni or in an f shell in our tests, it told rightly whether a magnet has a net moment or is an antiferromagnet in 4 of 7, gave moments to 7 of 18 that have no magnetic order, and made weak magnets' moments several times too large. Its competing phases and elements may have used any of our builds. Put on one zero, their energies agreed within 0.13 meV per atom in nine of ten, but about one magnetic run in fifty ended in another state."}, "notes": ["The moments are spins alone, and a site's is that within a sphere whose radius is about 0.4 of its atom's shortest bond.", "The values with spin–orbit coupling rest on a further run, with no atom moved and the spins started along c. All the others leave it out.", "The magnetic orders were compared without spin–orbit coupling, which is strong on Ir, and can change which is lowest.", "r²SCAN+rVV10 can give a metal moments that are too large, or that the real one lacks, and can choose the wrong order."], "caution": "Some of these results are doubtful; see the notes after them.", "values": {"magnetic_order": "antiferromagnetic", "kind_of_order_is_decided_in_this_method": true, "net_moment_μB_per_formula_unit": 0.0, "site_moments_μB": {"Ir": [0.59, -0.59]}, "with_spin_orbit": {"sizes_of_spin_moments_μB": {"Ir": 0.54}}, "without_it_on_the_same_k_points": {"sizes_of_spin_moments_μB": {"Ir": 0.62}}, "list_of_orders": [{"order": "the ground state's order (spins opposed in none of the Ir–Ir pairs at 2.49 Å, none at 4.98 Å and all at 8.16 Å)", "energy_meV_per_magnetic_atom": -3.8}, {"order": "parallel spins", "energy_meV_per_magnetic_atom": 0}, {"order": "spins opposed in 1/3 of the Ir–Ir pairs at 2.49 Å, 2/3 at 4.98 Å and all at 8.16 Å (0.2 μB on Ir)", "energy_meV_per_magnetic_atom": 21}, {"order": "spins opposed in 1/3 of the Ir–Ir pairs at 2.49 Å, all at 4.98 Å and none at 8.16 Å (0.3 μB on Ir)", "energy_meV_per_magnetic_atom": 24}]}, "structure": {"cell": {"a": 4.306, "c": 24.561}, "sites": [["Sr", "6c", 0, 0, 0.0827], ["Ir", "6c", 0, 0, 0.3332]], "relaxed_in": "r²SCAN+rVV10", "starting_structure": "a calculated one from the Alexandria database"}, "ground_state": {"method": "r²SCAN+rVV10", "program": "dft", "energy_above_hull_meV_per_atom": 42}, "notes_on_the_results": {"notes": ["By their coarse meshes of k-points, the list's energies can be several meV off.", "The crystal lies 42 meV per atom above another structure of this formula, one built by analogy with a form of CaIr, in space group P6_3/mmc.", "Spins are parallel out to 7.46 Å, and opposed in all of the Ir–Ir pairs at 8.19 Å and in all at 8.55 Å. The spins form alternating (001) layers, 8.2 Å apart.", "This is the lowest state found from ten collinear starts. The list's distances and energies, per Ir, are from rougher runs with fewer k-points, on the structure relaxed from parallel spins. With the two compared states relaxed and with the full k-points, this state lies 4.5 meV per Ir below parallel spins. The list leaves out further states, from +29 up."]}}